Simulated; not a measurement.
{"material": "amorphous Si₂₉Sn₂₉In₂₆Zn₁₆ oxide", "nominal_atomic_percent": {"In": 9.59, "O": 63.1, "Si": 10.7, "Sn": 10.7, "Zn": 5.9}, "how_its_cells_were_made": "The learned potential PET-MAD-S 1.6 cooled 6 melts of about 103 atoms (starting temperature 3600 to 4200 K) at 79 to 93 K/ps, with its pressure corrected to DFT's, to 45% of their starting temperature, and then to 300 K in a few ps. VASP, in r²SCAN+rVV10 without spin, then relaxed each glass's atoms and volume at 0 K. Springs kept the hot anions from pairing. So fast a quench leaves more disorder than a real glass has, and the composition may really crystallise or unmix.", "cell": "Number 1 of 6. One cell's values scatter about the glass's.", "atoms_in_the_cell": {"In": 10, "O": 65, "Si": 11, "Sn": 11, "Zn": 6}, "structure": {"method": "A learned potential's quench, last relaxed in r²SCAN+rVV10 by our DFT code.", "cubic_cell_side_angstrom": 10.955, "positions_angstrom": {"In": [[7.1, 7.83, 0.41], [4.6, 9.85, 9.63], [0.95, 1.02, 3.79], [0.45, 7.46, 5.75], [10.15, 1.93, 9.81], [8.39, 4.59, 10.28], [3.42, 2.23, 5.35], [6.7, 0.83, 5.74], [3.79, 7.15, 0.23], [7.94, 8.94, 7.69]], "O": [[2.9, 0.02, 9.91], [5.22, 8.9, 0.55], [4.74, 0.49, 5.5], [5.87, 3.16, 5.71], [1.17, 9.46, 8.14], [9.93, 6.33, 6.96], [3.72, 9.45, 7.41], [5.5, 6.3, 10.62], [1.73, 8.92, 5.02], [6.29, 5.25, 4.13], [3.16, 8.16, 9.5], [6.19, 8.52, 8.91], [3.62, 3.13, 7.21], [6.67, 1.54, 7.75], [10.68, 3.77, 6.54], [0.68, 10.4, 2.44], [7.08, 1.07, 1.66], [1.37, 2.15, 9.63], [7.39, 7.0, 7.11], [9.58, 3.72, 8.76], [4.82, 2.94, 9.61], [10.4, 0.18, 5.08], [7.66, 6.71, 2.03], [3.64, 4.82, 5.09], [2.14, 7.23, 7.24], [4.27, 0.19, 1.39], [3.05, 1.55, 3.41], [0.29, 8.19, 0.86], [7.61, 3.46, 3.32], [4.54, 7.87, 5.25], [8.27, 10.56, 8.84], [2.09, 1.52, 1.05], [10.33, 1.13, 7.81], [3.56, 9.75, 3.43], [7.96, 1.95, 10.02], [3.97, 5.88, 2.31], [10.42, 2.04, 2.74], [10.03, 9.02, 6.58], [8.25, 9.59, 1.04], [3.09, 8.63, 1.51], [4.79, 5.51, 7.7], [8.15, 2.22, 5.31], [5.96, 0.45, 10.04], [1.92, 6.13, 0.67], [8.33, 10.73, 3.38], [1.89, 4.72, 8.44], [7.55, 9.9, 5.87], [0.16, 0.24, 10.69], [1.4, 2.92, 4.83], [10.4, 4.63, 3.96], [8.04, 6.66, 9.88], [10.4, 5.84, 1.52], [8.59, 7.24, 4.86], [1.24, 5.5, 5.68], [9.94, 3.46, 0.36], [10.88, 6.24, 9.83], [7.02, 4.54, 8.56], [1.73, 6.74, 3.27], [1.78, 4.16, 2.32], [6.02, 9.7, 2.68], [8.09, 4.74, 5.85], [4.52, 2.71, 1.5], [10.51, 8.26, 3.74], [2.1, 0.42, 5.81], [6.92, 3.97, 0.61]], "Si": [[7.13, 3.85, 4.84], [7.33, 10.48, 2.09], [8.47, 6.27, 6.14], [3.49, 1.53, 1.86], [1.7, 0.83, 10.56], [4.46, 9.63, 1.98], [2.33, 5.65, 2.25], [0.32, 6.66, 0.38], [2.5, 8.57, 8.09], [0.45, 4.17, 5.14], [7.26, 0.8, 9.11]], "Sn": [[6.26, 6.44, 8.77], [0.41, 10.73, 6.82], [1.57, 8.73, 2.91], [10.76, 3.87, 2.09], [9.2, 9.49, 4.74], [10.91, 5.03, 8.2], [3.59, 9.75, 5.41], [6.02, 2.24, 0.29], [4.64, 6.26, 4.21], [2.97, 5.35, 6.89], [5.59, 3.42, 7.79]], "Zn": [[8.59, 1.81, 3.25], [2.93, 3.02, 9.11], [9.32, 6.82, 2.98], [6.91, 4.96, 2.21], [10.33, 9.91, 0.96], [9.39, 2.4, 6.75]]}}, "density": {"method": "The volume that VASP's r²SCAN+rVV10 gave after the learned potential's quench.", "known_error": "It was 4% from the measured density (root mean square) in 45 oxide glasses and dense films.", "g_per_cm3": 5.3}, "thermal_conductivity": {"method": "Calculated by the harmonic theory of Allen and Feldman, in r²SCAN+rVV10 without spin, by our plane-wave PAW DFT code. That relaxed the cell's atoms again at its volume, to 0.003 eV/Å, and found its force constants by perturbation theory, at 500 eV and Γ. They were interpolated to 4×4×4 wavevectors, with the long-ranged forces of the Born charges. A mode's diffusivity sums its couplings to the others by the heat flux, and we gave that sum's delta function a Gaussian's standard deviation of 1.1 meV, which is four spacings of the lower half of the modes. The modes have Bose–Einstein statistics, and the structure is frozen at every temperature. Anharmonicity, the long free paths of sound waves, any electrons' heat and a film's interfaces are left out.", "known_error": "It usually reads low, and it failed its check on films. For about 55 bulk oxide glasses at room temperature, it gave a median 0.8 of the measured value, and 0.65 to 1.1 for eight in ten. About a quarter of those were measured as diffusivities, which we multiplied by our own heat capacities. For 19 oxide and nitride films the median was 0.8 too, but that range was 0.5 to 1.6, and it predicted the changes between one laboratory's films no better than assuming none. In–Zn and In–Ga–Zn oxides read 0.45 to 0.75, and no oxide of Hf or Zr could be checked. Other temperatures are nearly unchecked, and the cold values can be much lower still, as Si₃N₄'s was at 100 K.", "at_300_k_w_per_m_k": 0.672, "along_x_y_and_z_at_300_k_w_per_m_k": [0.7, 0.653, 0.663], "by_temperature_w_per_m_k": {"100 K": 0.39, "150 K": 0.507, "200 K": 0.583, "250 K": 0.635, "300 K": 0.672, "400 K": 0.718, "500 K": 0.744, "600 K": 0.76}}, "dielectric_response": {"method": "Perturbation theory in r²SCAN+rVV10 by our DFT code, on a shifted 2×2×2 mesh, with the ions' part from the harmonic modes at Γ. One soft mode can dominate that part in a cell.", "known_error": "These weren't themselves checked against measurements. In 356 oxide cells both constants were a median 2% above those of a method in VASP, whose static constant erred by about 25% against measured oxides. That one was 1.6 to 1.8 times too high for five of nine films with much La or Zr, and only 0.4 to 0.6 of the four highest measured constants, those of Nb₂O₅, SrTa₂O₆, LaLuO₃ and a bismuth borate.", "electronic_dielectric_constant": 3.58, "static_dielectric_constant": 15.2, "mean_born_charges_e": {"In": 3.31, "O": -1.93, "Si": 3.31, "Sn": 3.91, "Zn": 2.19}}, "run_times": ["r²SCAN+rVV10 relaxation, perturbation theory with a field and Allen–Feldman sums in our DFT code (103 atoms): 502 s on 16 vCPUs (AMD EPYC)."]}